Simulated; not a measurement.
{"formula": "Tb3Ir4Ge13", "space_group": "Pm-3n", "property": "electric field gradients and quadrupole couplings", "method": {"name": "r²SCAN", "program": "our DFT code", "known_error": "These runs use's own PAW data, which differ from the ground state's."}, "notes": ["The gradients are for atoms at rest. Vzz is the tensor's principal value of largest size. A coupling is the size of eQVzz/h, for the isotope's tabulated quadrupole moment Q (Stone, IAEA, INDC(NDS)-0833, 2021). A site's number counts its element's sites in the structure's order.", "Spin–orbit coupling is left out, which can move the gradients at and beside Ir. In our tests it moved some heavy elements' by next to nothing, and Bi's in Bi₂Se₃ by over half.", "In our tests on five metals of lanthanides with 4f in the core, each relaxed in both codes, our DFT code's and VASP's gradients at atoms other than the lanthanide and Pt differed by up to a quarter, and small ones and their asymmetries by more.", "Any hyperfine field from the 4f moments of Tb is left out.", "The remaining notes are on the crystal's structure and ground state.", "Tb is calculated as trivalent, with its 4f electrons held in the core, so their moment and levels are left out. Its PAW file is pslibrary's, regenerated with an added f projector that was set by agreement with VASP.", "The ground state's values with spin–orbit coupling are our DFT code's without it, plus the changes that VASP finds in r²SCAN, since our DFT code can't add it with our PAW files that hold 4f electrons in the core."], "values": {"sites": {"Tb": {"Vzz_1e21_V_per_m2": null}, "Ir": {"Vzz_1e21_V_per_m2": 6.25, "asymmetry": 0.0, "Vzz_axis": "along ⟨111⟩", "isotope": "191Ir", "quadrupole_coupling_size_MHz": 123, "highest_NQR_line_MHz": 61.6}, "Ge1": {"Vzz_1e21_V_per_m2": 0.0}, "Ge2": {"Vzz_1e21_V_per_m2": 14.7, "asymmetry": 0.67, "isotope": "73Ge", "quadrupole_coupling_size_MHz": 69.9, "highest_NQR_line_MHz": 11.2}}}, "structure": {"cell": {"a": 8.989}, "sites": [["Tb", "6c", 0.25, 0, 0.5], ["Ir", "8e", 0.25, 0.25, 0.25], ["Ge", "2a", 0, 0, 0], ["Ge", "24k", 0, 0.1445, 0.3057]], "relaxed_in": "r²SCAN", "starting_structure": "a calculated one from the Materials Project"}, "ground_state": {"method": "r²SCAN", "program": "our DFT code", "energy_above_hull_meV_per_atom": 59, "magnetic_order_without_4f_moments": "none"}, "notes_on_the_results": {"notes": ["In 10²¹ V/m², Vzz comes out as +14.9 (asymmetry 0.00) at Tb. That isn't given as a value, since the 4f electrons are frozen as a round shell, which leaves out their own gradient.", "Among the atoms of Ir, Vzz lies along 4 different directions.", "By Löwdin's projections in our DFT code, Ir's d orbitals hold 8.05 electrons, and dxy + dx²−y² − (dxz + dyz)/2 − dz² is +0.10, with z along the axis of Vzz. These counts move charge from anions to cations, so they compare only between sites with like neighbours, and to about 0.03 electron. A positive imbalance makes Vzz more positive, but uneven p orbitals, which aren't counted, often outweigh it.", "The gradient at Ir is less sure than the known error says.", "At Ge2, a coarser mesh of k-points may change the gradient by up to a quarter, or by 0.04 × 10²¹ V/m² where it is small."]}, "run_times": {"this_property": ["Our DFT code, r²SCAN single point with electric field gradients (40 atoms, 128 k-points): 4.0 min on 4 vCPUs (Intel Xeon).", "Our DFT code, r²SCAN single point with electric field gradients on a coarser k-mesh as a check (40 atoms, 5×5×5 k-mesh): 2.6 min on 4 vCPUs (Intel Xeon).", "Our DFT code, r²SCAN single point (40 atoms, 128 k-points): 72 s on 16 vCPUs (Intel Xeon).", "Together these used 46 vCPU-minutes."]}}